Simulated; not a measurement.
{"formula": "RbCu2SnCl8", "space_group": "P-1", "property": "refractive index and optical absorption", "method": {"name": "r²SCAN+rVV10 by independent particles, moved to HSE06's gap, without excitons, local fields, phonons or spin–orbit coupling", "program": "dft", "known_error": "We have no test on magnets, and in our tests on 54 other crystals with direct gaps over 1.2 eV, it missed the refractive index measured below the gap by 3% on average."}, "notes": ["The onsets share the error of HSE06's gap. In our tests on 44 magnetic insulators of 3d metals, HSE06 missed the measured gap, mostly an edge of absorption, by 0.7 eV on average, and was usually too wide.", "The remaining notes are on the crystal's structure and ground state.", "r²SCAN binds monovalent Cu in halides too weakly against divalent Cu and the metal, by 0.3 to 0.5 eV for each Cu atom in our tests against measurement. So it makes the real CuCl, CuBr and CuI unstable, and halides with less Cu too stable.", "Without a U, the gap in r²SCAN+rVV10 of a compound with moments on an open d shell can be several times too narrow.", "r²SCAN+rVV10 can choose the wrong magnetic order, or give one to a crystal that really has none."], "caution": "Some of these results are doubtful; see the notes after them.", "structure": {"cell": {"a": 6.093, "b": 6.572, "c": 8.258, "alpha": 74.99, "beta": 80.45, "gamma": 86.7}, "sites": [["Rb", "1a", 0, 0, 0], ["Cu", "2i", 0.483, 0.5207, 0.8166], ["Sn", "1g", 0, 0.5, 0.5], ["Cl", "2i", 0.091, 0.5208, 0.7804], ["Cl", "2i", 0.1738, 0.8305, 0.3656], ["Cl", "2i", 0.355, 0.3066, 0.4446], ["Cl", "2i", 0.4853, 0.238, 0.0321]], "relaxed_in": "r²SCAN+rVV10", "starting_structure": "a calculated one from the Alexandria database"}, "values": {"refractive_index_at_long_wavelengths": 2.04, "electronic_permittivity": 4.18, "refractive_index_at_589_nm": 1.75, "refractive_index_at_589_nm_by_polarisation": {"at 10° from b": 1.67, "nearly perpendicular to the ab plane": 1.7, "nearly perpendicular to the bc plane": 1.89}, "birefringence_at_long_wavelengths": 0.463, "birefringence_at_589_nm": 0.217, "abbe_number": null, "onset_of_direct_absorption_at_1_per_μm_eV": 1.07, "onset_above_band_gap_eV": 0.06, "onset_of_direct_absorption_at_10_per_μm_eV": 1.11, "direct_absorption_at_589_nm_per_μm": 0.97, "efficiency_of_an_ideal_solar_cell_0.5_μm_thick_by_direct_absorption_percent": 22.1}, "ground_state": {"method": "r²SCAN+rVV10", "program": "dft", "energy_above_hull_meV_per_atom": 35, "magnetic_order": "antiferromagnetic"}, "notes_on_the_results": {"notes": ["Every transition is moved up by 0.62 eV, which makes the least direct gap 1.07 eV, as in HSE06. The band gap in HSE06 is 1.01 eV, and without phonons nothing is absorbed between the two.", "The transition across r²SCAN+rVV10's least direct gap is weak: its Kane energy 2|p|²/m is 0.05 eV, as a mean over polarisations. No transition at that point up to 3.0 eV higher has a mean Kane energy of 1 eV. But absorption is strong just above that gap, so the transition across the least direct gap doesn't describe the edge.", "Some polarisation reaches 1 per μm at 1.07 eV, and each has done so by 1.48 eV. But they don't all reach it at once until 2.99 eV.", "Up to 8 eV, the mean ε₂, smoothed by 0.1 eV, has peaks of 4.0 at 1.2 eV, 1.6 at 1.7 eV, 0.91 at 3.5 eV and 0.99 at 4.9 eV.", "Light of 589 nm lies above the direct gap, so the index there is the real part of a complex one, which we haven't tested and which can change fast with the wavelength. The mean index rises by 0.3208 from 656 to 486 nm, for an Abbe number of 2.4, which doesn't count, since the crystal absorbs at or near those wavelengths.", "Sunlight (AM1.5G) offers 47.4 mA/cm² above the band gap of 1.01 eV, of which a film 500 nm thick on a mirror, with no reflection at its front, absorbs 33.5 by direct transitions. With only the radiative loss of a perfect absorber with that gap, a film's efficiency would be 22.1%. That is as uncertain as the absorption near the edge.", "The shift exceeds the gap that it corrects, so the strength of the absorption near the edge is uncertain. Where that absorption is strong, the index is uncertain too, even at long wavelengths. In a magnet one shift for all transitions is crude, and those within an ion's own shell, which colour many such crystals, are missing."]}, "run_times": {"this_property": ["HSE06 single point with band energies (24 atoms, 18 k-points, bands at 6 k-points, spin-polarised): 55 s on 32 vCPUs (Intel Xeon).", "r²SCAN+rVV10 single point with independent-particle optics (24 atoms, 72 k-points, 230 bands, k·p interpolation between the k-points, spin-polarised): 74 s on 16 vCPUs (AMD EPYC).", "r²SCAN+rVV10 single point with independent-particle optics (24 atoms, 72 k-points, 1 k-point for the optics, 31 empty bands, spin-polarised): 39 s on 16 vCPUs (AMD EPYC).", "Together these used 59 vCPU-minutes."]}}